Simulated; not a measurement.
{"series": "Guests put into the same voids of amorphous Ta₇₅Si₂₅, in which only the guest changes", "guest": "Si", "host": "amorphous Ta₇₅Si₂₅", "what": "One extra Si atom, put in turn into each cell's roomiest void and the roomiest that lies 4.5 Å or more from that, and the lowest way that was found out of the place in which it comes to rest. That can be the site of a host atom, which it has pushed away. These are single hops, often uphill or with neighbours moving too, and not a path across the film.", "method": "Plane-wave PAW DFT in our DFT code, in neutral cells at the host's own lattice, with a Gaussian smearing of 0.1 eV and no vibrational terms. r²SCAN relaxed the atoms to about 0.025 eV/Å, and ran climbing-image elastic bands to 0.06, at the one k-point (¼, ¼, ¼) and without the program's default test that a top has only one unstable direction. Its energies are single points with a search for lower electronic states, on a shifted 2×2×2 mesh, with a smooth cutoff centred on 510 eV, and are extrapolated to no smearing. PBEsol and RPBE have the same structures, scaled to the host's volume in that functional, with no relaxation or search of their own, so a very low barrier can come out negative. They start from r²SCAN's state, or for a foreign guest from V to Ni afresh, with a moment on it.", "search": "The learned potential PET-MAD-S 1.6 let the guest fall, up to six times, to any lower state that it found within 2 Å or behind a barrier under 0.3 eV. It then pulled it in up to 16 directions until it rested in a well 2 Å or more away, and relaxed up to six of those paths. r²SCAN ran up to four of the lowest. From r²SCAN's start, another learned potential then made bands to up to 32 points around the guest, and r²SCAN ran up to three of the lowest. Where r²SCAN met a lower start, both searches proposed again from there, for up to six rounds in all. r²SCAN's lowest band from the last start that moves the guest 1.8 Å or more is given, with any that ends in a well preferred.", "definitions": "The solution energy is the cell's with the guest, less the host's and that of an atom of the guest's element. Where the host relaxed to a lower state once the guest was taken out, that state is the reference (host_settled_by_eV). The barrier is the path's top over its start, and the top over the element is the sum of those two. Any settling of the glass along the path counts in its top and end. An element's reference is its crystal, relaxed in each functional: diamond-type Si. A rate is (kT/h) exp(−barrier/kT), with that prefactor assumed, for a guest that is already at the start. It ignores the hop back, and so is no rate of diffusion. Neighbours lie within 0.45 Å of the sum of the two covalent radii. Charges and volumes are Bader's, and are null where the program warned of unstable basins at or beside the guest, and for Be, whose charges proved erratic. Moments are Hirshfeld's, and in a host that is otherwise no magnet a small one on the cell alone may be an artefact. atoms_near lists those within 3.6 Å of the guest, by their x, y and z from it in Å. band is at the one k-point, and gives each image's distance of the guest from its start in Å, and its energy in eV. Of the other bands, an unfinished one was usually stopped as too high, so its top is no saddle, and one to no well ends under 0.05 eV below its top. band's_warnings are the program's own codes. estimated_change_at_a_relaxed_volume_eV comes from the pressures and the bulk modulus, and isn't included in any value.", "lab_check": "This missed its check. It rests on three loose measurements of Cu's activation energy, with a mark of 25% on average. The last probably includes the energy of solution, and our mean top over the element is 58% under it. We found no value that we could use for amorphous Ta–N, Ta–Si–N, Ti–Si–N, W–N or a carbide. In 32 scored cases in metallic glasses the same barrier was on average 53% off, and too low in all. So these single hops' barriers and rates shouldn't be taken for those of long-range diffusion. No solution energy was checked.", "known_errors": "Sites differ, so in nitrides and carbides a case's mean solution energy has a standard error of about 0.24 eV (34% of its typical size), and its mean barrier one of 0.23 eV (18%). In other hosts those are 0.16 eV (26%) and 0.18 eV (16%). A missed path leaves a barrier too high, and a missed site leaves a solution energy too high and usually its barrier too low. A settling of the glass that no run exposed counts as binding, and leaves a solution energy too low. The later rounds of the search lowered the first round's top by over 0.1 eV in 161 of 791 voids. In 5% of hops the motion across the top is chiefly the host's, so the barrier of the guest's own step may differ. In 15 cases, a search twice as hard from another seed moved 90 solution energies by a mean of 0.24 eV (31% of their mean size): 22 down and 14 up by over 0.1 eV, and at worst by 2.0. It moved 88 barriers by a mean of 0.29 eV (22% of their mean size): 22 down and 24 up by over 0.1 eV, and at worst by 2.5. It moved those 15 cases' mean barriers by a mean of 0.16 eV (12% of their mean size). Going from the one k-point to the mesh moved 1309 barriers of voids and vacancies by a mean of 0.05 eV (5% of their mean size), and a 3×3×3 mesh then moved 16 voids' barriers by a mean of 0.02 eV (1% of their mean size). VASP's r²SCAN, on the same structures, differed from 23 barriers by a mean of 0.005 eV (0.5% of their mean size). The test of a top's order left 13 voids' barriers unchanged, 12 of them in metallic glasses. Three more, in trial cells of nitrides, gave no comparison, as the repeat found a lower start. No larger cell was tried.", "the_host": {"cells": "3 periodic cells with no surface, chosen from four or five for a low energy and no strong Bragg peak, though so small a cell can be partly ordered or demixed. Learned potentials quenched them from the melt (NEP89, under 1 GPa, at about 4 and 60 K/ps). The learned PET-MAD-S 1.6 annealed each briefly and kept whichever of 770 or more local disturbances, swaps of unlike atoms among them, lowered it, and r²SCAN relaxed it to about zero stress. Such a glass can still settle further, and a deposited film can be more porous, less pure or crystalline.", "atoms_in_a_cell": {"Si": 25, "Ta": 75}, "in_r²SCAN_without_spin": {"density_g_cm3": 13.92, "one_cell's_rough_bulk_modulus_GPa": 210, "states_at_the_Fermi_level_per_eV_and_atom": 0.59, "mean_Bader_charges_e": {"Si": -1.31, "Ta": 0.44}}}, "over_the_voids": {"solution_energy_eV": {"count": 6, "mean": {"r²SCAN": 0.04, "PBEsol": -0.15, "RPBE": 0.04}, "r²SCAN's_range": [-0.94, 0.52], "r²SCAN's_standard_error": 0.24, "methods'_agreement_beyond_0.05_eV": {"on_each_member's_sign": {"agree": 6, "disagree": 0}, "on_each_pair's_order": {"agree": 12, "disagree": 0, "too_close_to_tell": 3}}}, "barrier_eV": {"count": 6, "mean": {"r²SCAN": 1.01, "PBEsol": 0.96, "RPBE": 0.94}, "r²SCAN's_range": [0.57, 1.36], "r²SCAN's_standard_error": 0.12, "methods'_agreement_beyond_0.05_eV": {"on_each_member's_sign": {"agree": 6, "disagree": 0}, "on_each_pair's_order": {"agree": 11, "disagree": 0, "too_close_to_tell": 4}}}, "top_over_the_element_eV": {"count": 6, "mean": {"r²SCAN": 1.05, "PBEsol": 0.81, "RPBE": 0.98}, "r²SCAN's_range": [0.38, 1.54], "r²SCAN's_standard_error": 0.17, "methods'_agreement_beyond_0.05_eV": {"on_each_member's_sign": {"agree": 6, "disagree": 0}, "on_each_pair's_order": {"agree": 14, "disagree": 0, "too_close_to_tell": 1}}}}, "voids": [{"cell": 1, "solution_energy_eV": {"r²SCAN": -0.23, "PBEsol": -0.36, "RPBE": -0.17}, "barrier_eV": {"r²SCAN": 1.36, "PBEsol": 1.25, "RPBE": 1.2}, "top_over_the_element_eV": {"r²SCAN": 1.13, "PBEsol": 0.88, "RPBE": 1.02}, "end_over_start_eV": {"r²SCAN": 0.54, "PBEsol": 0.38, "RPBE": 0.39}, "log10_of_the_hop's_rate_per_s": {"100 °C": {"r²SCAN": -5.5, "PBEsol": -4.0, "RPBE": -3.3, "spread": 2.2}, "400 °C": {"r²SCAN": 3.0, "PBEsol": 3.8, "RPBE": 4.2, "spread": 1.2}}, "in_r²SCAN": {"start's_distance_from_the_void_Å": 0.2, "at_the_start": {"neighbours": {"Si": {"count": 2, "shortest_Å": 2.41, "mean_Å": 2.42}, "Ta": {"count": 7, "shortest_Å": 2.44, "mean_Å": 2.59}}, "charge_e": -1.12, "volume_Å³": 15.1, "moment_μB": 0.0, "atoms_near": "Si -1.95 0.73 -1.23; Si 1.02 1.45 1.67; Ta 0.21 -1.11 2.16; Ta 0.06 -0.69 -2.34; Ta 2.38 0.52 -0.42; Ta -1.62 -1.92 -0.18; Ta -1.63 1.45 1.41; Ta 0.20 2.49 -0.80; Ta 0.95 -2.87 -0.44; Si 2.59 -1.51 -1.71"}, "host_atoms_displaced_over_1_Å_at_the_start": {}, "rise_in_the_cell's_pressure_on_insertion_GPa": 1.48, "estimated_change_at_a_relaxed_volume_eV": {"solution_energy": -0.06, "barrier": -0.02}, "at_the_top": {"neighbours": {"Si": {"count": 1, "shortest_Å": 2.28, "mean_Å": 2.28}, "Ta": {"count": 8, "shortest_Å": 2.43, "mean_Å": 2.81}}, "charge_e": -0.77, "volume_Å³": 15.7, "moment_μB": 0.0, "atoms_near": "Si -1.05 1.17 -1.65; Ta -0.76 1.99 1.17; Ta 1.49 -1.26 1.45; Ta 0.89 -0.63 -2.32; Ta -0.54 -2.47 -0.54; Si 1.91 1.46 1.37; Ta 1.26 2.45 -1.06; Ta -1.46 -1.67 2.06; Ta 3.14 0.41 -0.55; Ta -3.18 0.69 0.15; Ta -2.16 -1.00 -2.56; Si -2.94 -2.04 -0.11"}, "moving_most_across_the_top": "the guest", "at_the_end": {"neighbours": {"Ta": {"count": 7, "shortest_Å": 2.44, "mean_Å": 2.6}}, "charge_e": -1.12, "volume_Å³": 16.8, "moment_μB": 0.0}, "jump_Å": 2.5, "neighbours_left_behind": 6, "other_atoms_that_moved_over_1_Å": [], "band": [[0.0, 0.0], [0.2, 0.28], [0.6, 1.03], [1.48], [1.6, 1.0], [2.0, 0.5], [2.1, 0.77], [2.4, 1.08], [2.5, 0.9], [2.5, 0.67]], "band's_warnings": ["neb_end_point"], "other_bands'_tops_eV": ["1.48", "1.48", "1.81 (unfinished)", "2.17 (unfinished)"], "moved_with_spin": false, "rise_in_the_cell's_pressure_from_start_to_top_GPa": 0.26}}, {"cell": 1, "solution_energy_eV": {"r²SCAN": 0.44, "PBEsol": 0.22, "RPBE": 0.33}, "barrier_eV": {"r²SCAN": 0.91, "PBEsol": 0.84, "RPBE": 0.91}, "top_over_the_element_eV": {"r²SCAN": 1.35, "PBEsol": 1.05, "RPBE": 1.24}, "end_over_start_eV": {"r²SCAN": 0.39, "PBEsol": 0.31, "RPBE": 0.44}, "log10_of_the_hop's_rate_per_s": {"100 °C": {"r²SCAN": 0.6, "PBEsol": 1.6, "RPBE": 0.7, "spread": 1.0}, "400 °C": {"r²SCAN": 6.3, "PBEsol": 6.9, "RPBE": 6.4, "spread": 0.6}}, "in_r²SCAN": {"at_the_start": {"neighbours": {"Si": {"count": 2, "shortest_Å": 2.29, "mean_Å": 2.38}, "Ta": {"count": 7, "shortest_Å": 2.48, "mean_Å": 2.72}}, "charge_e": -0.72, "volume_Å³": 14.9, "moment_μB": 0.0, "atoms_near": "Si 0.82 1.37 1.65; Si -0.21 -1.87 -1.61; Ta -1.59 -1.78 0.66; Ta 1.60 0.36 -1.92; Ta -0.34 2.60 -0.39; Si -2.62 0.60 -0.32; Ta 2.54 -0.64 0.67; Ta 0.46 -1.06 2.50; Ta -1.81 0.92 2.07; Ta -1.31 0.27 -2.71"}, "host_atoms_displaced_over_1_Å_at_the_start": {}, "rise_in_the_cell's_pressure_on_insertion_GPa": 1.58, "estimated_change_at_a_relaxed_volume_eV": {"solution_energy": -0.06, "barrier": -0.01}, "at_the_top": {"neighbours": {"Si": {"count": 2, "shortest_Å": 2.36, "mean_Å": 2.46}, "Ta": {"count": 6, "shortest_Å": 2.39, "mean_Å": 2.57}}, "charge_e": -0.87, "volume_Å³": 15.1, "moment_μB": 0.0, "atoms_near": "Si -1.42 -0.52 -1.80; Ta 2.08 0.82 0.86; Ta -2.44 -0.15 0.57; Ta 0.23 -2.49 -0.27; Ta 0.44 1.73 -1.82; Si -0.19 2.37 0.95; Ta -0.43 0.34 2.53; Ta 1.73 -0.78 -2.15; Si 2.65 -1.76 0.28; Ta 1.29 -2.06 2.36"}, "moving_most_across_the_top": "the guest", "at_the_end": {"neighbours": {"Si": {"count": 1, "shortest_Å": 2.57, "mean_Å": 2.57}, "Ta": {"count": 8, "shortest_Å": 2.51, "mean_Å": 2.71}}, "charge_e": -0.84, "volume_Å³": 15.5, "moment_μB": 0.0}, "jump_Å": 2.37, "neighbours_left_behind": 4, "other_atoms_that_moved_over_1_Å": [], "band": [[0.0, 0.0], [0.1, 0.13], [0.5, 0.45], [1.2, 0.79], [1.7, 0.93], [2.1, 0.68], [2.3, 0.51], [2.4, 0.4]], "other_bands'_tops_eV": ["0.93", "1.03", "2.23 (unfinished)", "2.38 (unfinished)"], "moved_with_spin": false, "rise_in_the_cell's_pressure_from_start_to_top_GPa": 0.14}}, {"cell": 2, "solution_energy_eV": {"r²SCAN": 0.52, "PBEsol": 0.26, "RPBE": 0.47}, "barrier_eV": {"r²SCAN": 0.57, "PBEsol": 0.56, "RPBE": 0.52}, "top_over_the_element_eV": {"PBEsol": 0.82, "RPBE": 0.98}, "end_over_start_eV": {"r²SCAN": -0.3, "PBEsol": -0.1, "RPBE": -0.19}, "log10_of_the_hop's_rate_per_s": {"100 °C": {"r²SCAN": 5.1, "PBEsol": 5.3, "RPBE": 5.9, "spread": 0.8}, "400 °C": {"r²SCAN": 8.8, "PBEsol": 8.9, "RPBE": 9.3, "spread": 0.5}}, "host_settled_by_eV": {"r²SCAN": 0.09}, "in_r²SCAN": {"start's_distance_from_the_void_Å": 0.6, "at_the_start": {"neighbours": {"Si": {"count": 4, "shortest_Å": 2.29, "mean_Å": 2.51}, "Ta": {"count": 6, "shortest_Å": 2.42, "mean_Å": 2.69}}, "charge_e": -0.82, "volume_Å³": 14.7, "moment_μB": 0.0, "atoms_near": "Si 1.64 0.48 -1.52; Ta -1.45 -1.92 -0.23; Si -2.41 0.76 0.28; Ta 2.14 0.24 1.38; Si 0.57 2.34 0.97; Ta -0.82 1.95 -1.53; Si 0.53 -1.94 1.69; Ta -1.12 0.11 2.46; Ta 1.58 -2.15 -0.77; Ta -0.14 -1.03 -2.89"}, "host_atoms_displaced_over_1_Å_at_the_start": {}, "rise_in_the_cell's_pressure_on_insertion_GPa": 1.35, "estimated_change_at_a_relaxed_volume_eV": {"solution_energy": -0.05, "barrier": -0.02}, "at_the_top": {"neighbours": {"Si": {"count": 3, "shortest_Å": 2.46, "mean_Å": 2.52}, "Ta": {"count": 7, "shortest_Å": 2.47, "mean_Å": 2.8}}, "charge_e": -0.84, "volume_Å³": 15.9, "moment_μB": 0.0, "atoms_near": "Si 0.60 2.38 -0.22; Ta 1.99 -1.31 0.65; Si 1.15 -1.08 -1.98; Ta -1.75 1.70 0.73; Si -2.46 -0.55 -0.41; Ta -1.23 -1.32 1.84; Ta -1.03 0.54 -2.31; Ta 0.61 0.77 2.84; Ta -1.09 -2.82 -0.97; Ta 1.65 1.63 -2.27; Ta 3.00 1.78 0.63"}, "moving_most_across_the_top": "Si, 2.5 Å from the guest", "at_the_end": {"neighbours": {"Si": {"count": 1, "shortest_Å": 2.54, "mean_Å": 2.54}, "Ta": {"count": 9, "shortest_Å": 2.49, "mean_Å": 2.82}}, "charge_e": null, "moment_μB": 0.0}, "jump_Å": 2.63, "neighbours_left_behind": 6, "other_atoms_that_moved_over_1_Å": ["Si 2.6"], "band": [[0.0, 0.0], [0.5, 0.31], [0.31], [1.3, 0.38], [1.6, 0.56], [1.8, 0.28], [2.2, -0.02], [2.5, -0.02], [2.6, -0.28]], "other_bands'_tops_eV": ["1.66 (unfinished)", "1.69 (unfinished)", "1.71 (unfinished)", "2.08 (unfinished)"], "moved_with_spin": false, "rise_in_the_cell's_pressure_from_start_to_top_GPa": 0.21}}, {"cell": 2, "took_the_site_of_a_host_atom": "Si", "solution_energy_eV": {"r²SCAN": 0.52, "PBEsol": 0.25, "RPBE": 0.46}, "barrier_eV": {"r²SCAN": 1.02, "PBEsol": 0.97, "RPBE": 0.88}, "top_over_the_element_eV": {"r²SCAN": 1.54, "PBEsol": 1.22, "RPBE": 1.34}, "end_over_start_eV": {"r²SCAN": -1.11, "PBEsol": -1.04, "RPBE": -1.05}, "log10_of_the_hop's_rate_per_s": {"100 °C": {"r²SCAN": -0.9, "PBEsol": -0.2, "RPBE": 1.0, "spread": 1.9}, "400 °C": {"r²SCAN": 5.5, "PBEsol": 5.9, "RPBE": 6.6}}, "host_settled_by_eV": {"r²SCAN": 0.09}, "in_r²SCAN": {"start's_distance_from_the_void_Å": 3.1, "at_the_start": {"neighbours": {"Si": {"count": 1, "shortest_Å": 2.29, "mean_Å": 2.29}, "Ta": {"count": 8, "shortest_Å": 2.56, "mean_Å": 2.71}}, "charge_e": -0.97, "volume_Å³": 16.1, "moment_μB": 0.0, "atoms_near": "Si -1.64 -0.48 1.52; Ta -0.54 1.02 -2.28; Ta 2.38 0.66 0.70; Ta 1.73 -0.93 -1.70; Ta -1.78 -1.51 -1.37; Ta 0.09 2.69 0.30; Ta -0.06 -2.62 0.75; Ta -2.47 1.47 -0.01; Ta 0.50 -0.24 2.90; Si 2.05 1.75 -1.68; Si -1.07 1.86 2.49"}, "host_atoms_displaced_over_1_Å_at_the_start": {"Si": 1}, "rise_in_the_cell's_pressure_on_insertion_GPa": 1.35, "estimated_change_at_a_relaxed_volume_eV": {"solution_energy": -0.05, "barrier": -0.04}, "at_the_top": {"neighbours": {"Si": {"count": 1, "shortest_Å": 2.43, "mean_Å": 2.43}, "Ta": {"count": 6, "shortest_Å": 2.42, "mean_Å": 2.61}}, "charge_e": -0.96, "volume_Å³": 17.0, "moment_μB": 0.0, "atoms_near": "Ta 2.01 -0.02 -1.35; Si -1.69 0.51 1.67; Ta -0.48 -2.00 1.36; Ta -2.25 -0.65 -0.89; Ta -0.73 1.83 -1.59; Ta 1.96 1.48 1.07; Ta 0.30 -2.78 -1.26; Si 2.01 -1.06 2.53; Si 1.82 2.67 -1.21; Ta 0.20 0.54 3.43"}, "moving_most_across_the_top": "the guest", "at_the_end": {"neighbours": {"Ta": {"count": 8, "shortest_Å": 2.44, "mean_Å": 2.66}}, "charge_e": -1.29, "volume_Å³": 17.7, "moment_μB": 0.0}, "jump_Å": 3.83, "neighbours_left_behind": 7, "other_atoms_that_moved_over_1_Å": ["Si 1.8"], "band": [[0.0, 0.0], [0.4, 0.47], [1.0, 0.98], [1.6, 0.23], [2.1, 0.04], [2.6, 0.67], [3.2, 0.64], [3.5, 0.41], [3.6, 0.33], [3.7, -0.45], [3.8, -1.17]], "other_bands'_tops_eV": ["0.98", "0.98", "0.98", "0.98", "0.98"], "moved_with_spin": false, "rise_in_the_cell's_pressure_from_start_to_top_GPa": 0.46}}, {"cell": 3, "solution_energy_eV": {"r²SCAN": -0.94, "PBEsol": -0.99, "RPBE": -0.77}, "barrier_eV": {"r²SCAN": 1.31, "PBEsol": 1.23, "RPBE": 1.25}, "top_over_the_element_eV": {"r²SCAN": 0.38, "PBEsol": 0.24, "RPBE": 0.48}, "end_over_start_eV": {"r²SCAN": -0.47, "PBEsol": -0.44, "RPBE": -0.49}, "log10_of_the_hop's_rate_per_s": {"100 °C": {"r²SCAN": -4.9, "PBEsol": -3.7, "RPBE": -4.1, "spread": 1.2}, "400 °C": {"r²SCAN": 3.3, "PBEsol": 4.0, "RPBE": 3.8, "spread": 0.7}}, "in_r²SCAN": {"start's_distance_from_the_void_Å": 0.6, "at_the_start": {"neighbours": {"Ta": {"count": 8, "shortest_Å": 2.45, "mean_Å": 2.58}}, "charge_e": -1.35, "volume_Å³": 16.2, "moment_μB": 0.0, "atoms_near": "Ta 0.86 2.18 0.71; Ta 1.01 -2.23 0.36; Ta -1.38 1.50 -1.42; Ta -2.11 -1.32 0.20; Ta 0.56 -0.39 2.51; Ta -0.54 -1.26 -2.30; Ta 1.90 0.20 -1.88; Si 2.70 0.14 0.65; Ta -1.78 1.22 1.77; Si 0.92 2.77 -1.89; Si -2.90 -0.47 -2.07"}, "host_atoms_displaced_over_1_Å_at_the_start": {}, "rise_in_the_cell's_pressure_on_insertion_GPa": 1.45, "estimated_change_at_a_relaxed_volume_eV": {"solution_energy": -0.06, "barrier": -0.04}, "at_the_top": {"neighbours": {"Ta": {"count": 6, "shortest_Å": 2.41, "mean_Å": 2.52}}, "charge_e": -1.13, "volume_Å³": 18.2, "moment_μB": 0.0, "atoms_near": "Ta -1.58 -1.75 -0.50; Ta 1.60 1.87 0.10; Ta -0.52 1.35 -2.08; Ta 1.56 -0.33 2.00; Ta 1.67 -1.92 -0.43; Ta -1.47 1.98 0.80; Ta 0.13 -1.24 -3.12; Ta -2.89 -0.95 1.71; Si -2.24 -0.57 -2.67; Si 3.57 0.10 -0.06"}, "moving_most_across_the_top": "the guest", "at_the_end": {"neighbours": {"Si": {"count": 1, "shortest_Å": 2.57, "mean_Å": 2.57}, "Ta": {"count": 8, "shortest_Å": 2.44, "mean_Å": 2.58}}, "charge_e": -1.35, "volume_Å³": 15.9, "moment_μB": 0.0}, "jump_Å": 3.36, "neighbours_left_behind": 5, "other_atoms_that_moved_over_1_Å": [], "band": [[0.0, 0.0], [0.1, 0.37], [0.4, 1.03], [1.0, 1.4], [1.6, 1.06], [2.1, 0.5], [2.5, 0.28], [2.8, 0.39], [3.0, 0.25], [3.2, -0.3], [3.4, -0.56]], "other_bands'_tops_eV": ["1.41", "1.41", "2.22 (unfinished)", "2.23 (unfinished)"], "moved_with_spin": false, "rise_in_the_cell's_pressure_from_start_to_top_GPa": 0.42}}, {"cell": 3, "solution_energy_eV": {"r²SCAN": -0.1, "PBEsol": -0.27, "RPBE": -0.08}, "barrier_eV": {"r²SCAN": 0.89, "PBEsol": 0.89, "RPBE": 0.87}, "top_over_the_element_eV": {"r²SCAN": 0.79, "PBEsol": 0.63, "RPBE": 0.79}, "end_over_start_eV": {"r²SCAN": -1.31, "PBEsol": -1.16, "RPBE": -1.18}, "log10_of_the_hop's_rate_per_s": {"100 °C": {"r²SCAN": 0.9, "PBEsol": 0.8}, "400 °C": {"r²SCAN": 6.5, "PBEsol": 6.5, "RPBE": 6.6, "spread": 0.1}}, "in_r²SCAN": {"start's_distance_from_the_void_Å": 0.8, "at_the_start": {"neighbours": {"Si": {"count": 2, "shortest_Å": 2.42, "mean_Å": 2.44}, "Ta": {"count": 8, "shortest_Å": 2.51, "mean_Å": 2.72}}, "charge_e": -0.98, "volume_Å³": 15.6, "moment_μB": 0.0, "atoms_near": "Si 2.19 -0.75 0.70; Si 0.30 0.54 -2.37; Ta -0.06 -2.20 1.21; Ta -1.27 2.07 -0.69; Ta 1.39 1.90 1.09; Ta -1.61 -1.10 -1.80; Ta -0.80 0.86 2.46; Ta -2.54 -0.66 0.80; Ta 1.32 -2.02 -1.49; Ta 2.76 0.44 -1.56"}, "host_atoms_displaced_over_1_Å_at_the_start": {"Ta": 1}, "rise_in_the_cell's_pressure_on_insertion_GPa": 1.54, "estimated_change_at_a_relaxed_volume_eV": {"solution_energy": -0.06, "barrier": -0.02}, "at_the_top": {"neighbours": {"Si": {"count": 1, "shortest_Å": 2.48, "mean_Å": 2.48}, "Ta": {"count": 9, "shortest_Å": 2.43, "mean_Å": 2.78}}, "charge_e": -0.98, "volume_Å³": 16.5, "moment_μB": 0.0, "atoms_near": "Ta -1.70 -1.49 -0.90; Ta 1.23 0.96 1.91; Si 0.95 -0.68 -2.19; Ta -1.38 1.96 0.90; Ta 2.61 0.32 -0.47; Ta 1.14 -2.45 -0.36; Ta 0.35 2.46 -1.24; Ta -1.80 0.86 -2.29; Ta 0.10 -2.10 2.39; Ta -2.35 -0.71 2.07; Si 2.55 -1.33 1.58"}, "moving_most_across_the_top": "Si, 2.5 Å from the guest", "at_the_end": {"neighbours": {"Si": {"count": 1, "shortest_Å": 2.57, "mean_Å": 2.57}, "Ta": {"count": 9, "shortest_Å": 2.53, "mean_Å": 2.68}}, "charge_e": -1.21, "volume_Å³": 16.5, "moment_μB": 0.0}, "jump_Å": 2.4, "neighbours_left_behind": 4, "other_atoms_that_moved_over_1_Å": ["Si 2.7", "Ta 1.4"], "band": [[0.0, 0.0], [0.1, 0.12], [0.3, 0.38], [0.5, 0.78], [0.6, 0.86], [0.8, 0.93], [1.4], [1.8, 0.67], [2.1, -0.17], [2.4, -1.11], [2.4, -1.23]], "other_bands'_tops_eV": ["1.10", "2.41 (unfinished)", "2.51 (unfinished)"], "moved_with_spin": false, "rise_in_the_cell's_pressure_from_start_to_top_GPa": 0.24}}], "run_times": ["a search for paths on the learned potential PET-MAD-S 1.6 (101 atoms): 1,775 s on 16 vCPUs (AMD EPYC).", "r²SCAN relaxations and elastic bands in our DFT code, for a guest in a void, 6 runs (101 atoms): 1,034 to 2,840 s each on 16 vCPUs (AMD EPYC, AMD EPYC 9755, Intel Xeon, Intel Xeon 6975P-C).", "searches for saddles and their ends with a learned potential, and not DFT, 6 runs (101 atoms): 95 to 180 s each on one shared H100.", "r²SCAN relaxations and elastic bands in our DFT code, for a guest in a void, 6 runs (101 atoms): 74 to 110 s each on one H100.", "searches for lower electronic states, and single points in r²SCAN, PBEsol and RPBE, in our DFT code, 9 runs (100 to 101 atoms): 52 to 141 s each on one H100.", "r²SCAN relaxation of an element's crystal in our DFT code (2 atoms): 6 s on 8 vCPUs (AMD EPYC).", "PBEsol relaxation of an element's crystal in our DFT code (2 atoms): 5 s on 8 vCPUs (AMD EPYC).", "RPBE relaxation of an element's crystal in our DFT code (2 atoms): 6 s on 8 vCPUs (AMD EPYC).", "searches for lower electronic states, and single points in r²SCAN, PBEsol and RPBE, in our DFT code, 2 runs (100 atoms): 44 to 47 s each on one H200."]}